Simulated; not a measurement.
{"formula": "Sr3La3Ge4", "space_group": "Amm2", "property": "relaxed structure and formation energy", "method": {"name": "r²SCAN", "program": "dft", "known_error": "On alloys and other crystals with few anions or none in our tests, it missed measured formation enthalpies by 0.05 eV per atom and volumes by 1.5% on average. Its competing phases and elements may have used any of our builds. Put on one zero, their energies agreed within 0.13 meV per atom in nine of ten, but about one magnetic run in fifty ended in another state."}, "notes": ["A learned potential took the relaxation's first steps, and DFT finished it. No distortion of lower symmetry was looked for, except any that an order of spins or orbitals brings, so the crystal may be unstable against one.", "The hull is built from a list of measured and predicted phases of these elements, in the same method. Most of those were relaxed by a learned potential and then loosely by DFT, which in a few left the potential's cell as it was.", "A label such as Sr1 counts that element's sites, in the structure's order.", "The formation energy is relative to fcc Sr (ferromagnetic in r²SCAN, unlike the real metal; the moments lower that metal by about 8 meV per Sr atom), double hcp La and diamond Ge.", "Our list of phases has no other structure of this formula, so none was compared."], "caution": "Some of these results are doubtful; see the notes after them.", "structure": {"cell": {"a": 4.62, "b": 11.346, "c": 11.563}, "sites": [["Sr", "2a", 0, 0, 0], ["Sr", "4e", 0.5, 0.2474, 0.0786], ["La", "2a", 0, 0, 0.6575], ["La", "4d", 0, 0.1732, 0.3303], ["Ge", "2b", 0.5, 0, 0.2244], ["Ge", "2b", 0.5, 0, 0.4451], ["Ge", "4e", 0.5, 0.1144, 0.8223]], "relaxed_in": "r²SCAN", "before_relaxation": {"source": "a calculated one from the Alexandria database", "space_group": "Amm2", "cell": {"a": 4.604, "b": 11.38, "c": 11.572}, "sites": [["Sr", "2a", 0, 0, 0], ["Sr", "4e", 0.5, 0.2472, 0.0774], ["La", "2a", 0, 0, 0.6574], ["La", "4d", 0, 0.1728, 0.33], ["Ge", "2b", 0.5, 0, 0.2234], ["Ge", "2b", 0.5, 0, 0.4466], ["Ge", "4e", 0.5, 0.1164, 0.8212]]}}, "values": {"formation_energy_eV_per_atom": -0.759, "energy_above_hull_meV_per_atom": 80, "cohesive_energy_eV_per_atom": 4.03, "band_gap_eV": 0.0, "states_at_fermi_level_per_eV_per_atom": 0.21, "unenhanced_sommerfeld_coefficient_mJ_per_K2_per_mol_of_atoms": 0.49, "density_g_per_cm3": 5.31, "volume_Å3_per_atom": 30.31, "magnetic_order": "antiferromagnetic", "kind_of_order_is_decided_in_this_method": true, "net_moment_μB_per_formula_unit": 0.0, "dimensions_of_bonding": 3, "is_polar": true, "nearest_neighbours_Å": {"Ge–Ge": 2.55, "Sr–Ge": 3.22, "La–Ge": 3.26}, "neighbours": {"Sr1": "6 Ge (4 at 3.35 and 2 at 3.47 Å) and 4 Sr at 3.75 Å", "Sr2": "4 Ge at 3.22 to 3.33 Å, 2 Sr at 3.75 Å and 6 La (4 at 3.79 and 2 at 3.81 Å)", "La1": "6 Ge (4 at 3.26 and 2 at 3.37 Å) and 4 Sr at 3.79 Å", "La2": "6 Ge (2 at 3.27, 2 at 3.31 and 2 at 3.34 Å), 4 Sr (2 at 3.79 and 2 at 3.81 Å) and 1 La at 3.93 Å", "Ge1 and Ge3": "1 Ge at 2.55 to 2.59 Å, 4 La at 3.26 to 3.34 Å and 4 Sr at 3.22 to 3.47 Å", "Ge2": "1 Ge at 2.55 Å, 2 Sr at 3.26 Å and 6 La (4 at 3.31 and 2 at 3.37 Å)"}, "lowest_mixture_of_other_formulas": [{"formula": "La4Ge3", "space_group": "I-43d", "share_of_atoms": 0.438, "formation_energy_eV_per_atom": -0.974, "structure_is_by_analogy": true}, {"formula": "Sr2Ge", "space_group": "Pnma", "share_of_atoms": 0.338, "formation_energy_eV_per_atom": -0.649, "structure_is_from": "the Materials Project"}, {"formula": "Sr3La2Ge4", "space_group": "P2_1/c", "share_of_atoms": 0.225, "formation_energy_eV_per_atom": -0.86, "structure_is_by_analogy": true}], "energy_above_that_mixture_meV_per_atom": 80}, "notes_on_the_results": {"notes": ["The states at the Fermi level are averaged over about 0.1 eV. Its bands overlap so little that this average may be what gives it most of them, so they and the Sommerfeld coefficient are only rough.", "Only some starts reach its moments, and DFT often gives such a metal moments that the real one lacks, so this one's may not be real.", "It has no gap, as the valence and conduction bands overlap, by at least 0.10 eV."]}, "run_times": {"relaxation_and_ground_state": ["The learned potential PET-MAD, first guess at the structure, which DFT may not use (10 atoms): 14 s on 4 vCPUs (AMD EPYC).", "r²SCAN single point, 3 runs (10 atoms): from 24 s (45 k-points, spin-polarised) to 51 s (288 k-points) on 4 vCPUs, summing to 1.9 min.", "r²SCAN single point, 10 runs (spin-polarised): from 12 s (10 atoms, 168 k-points, light settings) to 2.0 min (10 atoms, 288 k-points) on 16 vCPUs, summing to 7.2 min.", "r²SCAN relaxation, 3 runs: from 12 s (10 atoms, 128 k-points, 4 steps) to 91 s (20 atoms, 72 k-points, spin-polarised, 4 steps) on 16 vCPUs (AMD EPYC), summing to 2.3 min.", "r²SCAN single point with band energies, 3 runs (20 atoms, 144 k-points, spin-polarised): from 1.7 min (bands at 8 k-points) to 2.3 min (bands at 29 k-points) on 16 vCPUs, summing to 6.3 min.", "Together these used 4.4 vCPU-hours."]}}